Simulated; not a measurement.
{"formula": "Ca2Zn3Si", "space_group": "Fmmm", "property": "optical response and colour of a metal", "method": {"name": "r²SCAN", "program": "dft", "known_error": "In our tests on 21 metals, its reflectance near 633 nm missed the measured one by 4 percentage points in the median, but by 19 to 28 in copper, TiN and AuAl₂, and in an earlier test by 38 in VN."}, "notes": ["The spectrum is that of independent particles, without local fields or spin–orbit coupling. The free electrons' damping isn't calculated, but taken as 0.1 eV. The transitions between bands are smeared by 0.1 eV, and their lifetimes, which would smooth peaks and dips, are left out.", "A reflectance is a flat surface's at normal incidence, and the colour is that of its mirror reflection in daylight. They and ε are means over polarisations. The film is free-standing and has that mean ε, and the sunlight is AM1.5G. The sphere is far smaller than the wavelength, and a value for a range is a mean over photon energy.", "The lowest plasmon is taken as the first energy at which ε₁ rises through zero with an ε₂ under 2, or under 5 if that zero is sharp. The strongest peak of energy loss can lie far higher. Over 8 eV ε₁ often grazes zero, so the plasmon can be many eV wide, and another zero could have counted. Its energy hasn't been tested against measurement."], "structure": {"cell": {"a": 7.467, "b": 8.794, "c": 15.146}, "sites": [["Ca", "8f", 0.25, 0.25, 0.25], ["Ca", "8g", 0.2429, 0, 0], ["Zn", "8i", 0, 0, 0.1691], ["Zn", "16m", 0, 0.2451, 0.4163], ["Si", "8i", 0, 0, 0.3354]], "relaxed_in": "r²SCAN", "starting_structure": "a calculated one from the Alexandria database"}, "values": {"unscreened_plasma_energy_of_free_electrons_eV": 3.45, "least_unscreened_plasma_energy_over_polarisations_eV": 3.36, "polarisation_of_plasmon_and_onset": "none, as they are those of the mean ε", "lowest_plasmon_eV": 12.74, "interband_onset_eV": null, "reflectance_percent": {"450 nm": 48, "550 nm": 59, "633 nm": 61, "650 nm": 61}, "permittivity_at_633_nm": {"ε1": -5.8, "ε2": 18}, "interband_ε2": {"0.5 eV": 39, "0.75 eV": 47, "1 eV": 34, "1.25 eV": 28, "1.5 eV": 24, "2 eV": 17, "3 eV": 7.6, "5 eV": 5.6}, "plasmonic_quality_−ε1/ε2_at_633_nm": 0.33, "colour_CIELAB": {"L*": 82, "a*": -2, "b*": 10, "C*": 10}, "sunlight_absorbed_by_an_opaque_piece_percent": 40, "daylight_through_a_10_nm_film_percent": 30, "width_of_hyperbolic_range_eV": 0.0, "absorption_of_a_small_sphere_in_water_um2_per_um3": {"400 to 700 nm": 25, "700 to 1350 nm": 5.6}, "mean_interband_ε2_from_800_to_2500_nm": 35}, "ground_state": {"method": "r²SCAN", "program": "dft", "energy_above_hull_meV_per_atom": 40, "magnetic_order": "none"}, "notes_on_the_results": {"notes": ["The free electrons' plasma energy is 3.45 eV (3.4 along a, 3.6 along b and 3.4 along c). With the transitions between bands, the lowest plasmon lies at 12.74 eV, where the mean ε₁ rises through zero and ε₂, with the free electrons' part, is 0.41.", "The mean ε₂ of the transitions between bands is already over 1 at 0.3 eV, the lowest energy that is looked at, so no onset is given. A clear window, in which it stays under 1 just above the plasmon, is looked for only where the plasmon lies under 5 eV.", "At 633 nm, by axis, ε is −12 + 12i along a, −0.18 + 21i along b and −5.1 + 21i along c. Depending on the polarisation, it reflects 70% along a, 54% along b and 59% along c, a contrast of 16 points.", "The absorption of a small sphere of it in water has no strong, clear peak between 0.5 and 5 eV, but rises to 81 μm² per μm³ by 5 eV. The sphere's plasmon needs ε₁ near −3.5 and a small ε₂.", "From 5.22 eV to 5.81 eV, ε₁ is negative for one polarisation and positive for another, and that is the widest of several such stretches. But to count as hyperbolic it has to be larger in size than ε₂ in both, and no such range is 0.05 eV wide. Within that stretch it comes nearest at 5.60 eV, where ε is 1.0 + 4.6i along a, −3.0 + 4.7i along b and −3.0 + 4.6i along c."]}, "run_times": {"this_property": ["r²SCAN single point with independent-particle optics (12 atoms, 256 k-points, 153 bands, k·p interpolation between the k-points): 2.3 min on 4 vCPUs (AMD EPYC)."]}}